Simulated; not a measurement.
{"material": "amorphous SiO₂/largely crystalline HfO₂ with an oxide layer of 50% Gd and 50% Sm, at 3.6×10¹⁴ cations/cm²", "family": "thinner and thicker dipole layers between amorphous silica and largely crystalline hafnia", "design": {"dopant": "Sm", "codopant": "Gd", "share": 50, "cations": 4}, "added_cations_1e14_per_cm2": {"Gd": 1.81, "Sm": 1.81}, "method": "Learned potentials made this structure. NEP89 quenched the two films, and PET-MAD relaxed them, and then, with every mass set to 25 u, melted the middle of the stack at 5000 K, held it at 3200 K for 4.5 ps, cooled it to 1400 K in 9 ps and then to 100 K, and relaxed it. r²SCAN in VASP at 420 eV (PAW, Γ point, dipole correction) then relaxed it for up to 12 steps, towards 0.12 eV/Å. Atoms tagged 0 stayed where the potentials put them, and those tagged 2 moved as one body. A threshold shift is the vacuum step of a blank, which is the same stack with a layer of HfO₂, less this stack's. The learned potential is poor for open 4f shells, so it melted Y in place of Gd, and only the DFT relaxation tells the two apart. There Gd is trivalent, with its 4f electrons held in the core, so their levels are left out of the gap. The learned potential is poor for open 4f shells, so it melted Y in place of Sm, and only the DFT relaxation tells the two apart. There Sm is trivalent, with its 4f electrons held in the core, so their levels are left out of the gap. Our DFT code has no PAW file of Eu, Gd or Yb with 4f in the core, so VASP calculated these cells. The undoped ones are our DFT code's. The blank's layer has as many cations as this one. What HSE06 adds to the blank is taken from a blank with eight. No cell was tested for whether bonds still join the silica to the hafnia.", "check_against_measurements": "At this dose the method failed its check. With La, Al and Y, mean shifts from the blank were 0.165 V off, where predicting no shift gives 0.166, though the three came out in the measured order. From the stack with no layer, which wasn't the check's zero, they were 0.05 V off. The measured values were interpolated or scaled from other doses, and the other elements and quantities are unchecked at this one. Measured with Gd alone, in other stacks: about −0.35 V from a cap of unknown dose, though +0.11 V without the gate's silicon overlayer (Caraveo-Frescas et al., Applied Physics Letters, 2012). No measured shift was compared for Sm.", "limits": "There is no silicon channel, gate metal or fixed charge, and the layer was put at the interface by hand. The potentials have no explicit long-range electrostatics. PET-MAD's energies favour large dipoles more than r²SCAN's do, so it probably exaggerates differences between layers. The slab's free faces can set its gap. The melt's height is fixed by an assumed volume for each oxide, which the added thickness mostly repeats.", "note": "This is one small glass. Its step scatters from glass to glass by 0.6 to 1.2 V, depending on the layer, so only the mean of many is a prediction. A state's shares are of its weight inside VASP's PAW spheres, and another division would give other shares.", "caution": "Some of these results are doubtful; see the notes after them.", "zero_of_the_shifts": "The blank only adds HfO₂ to HfO₂, which should shift nothing, yet its vacuum step lies 0.21 ± 0.05 V from that of the stack with no layer, for an unknown cause. So the zero of these shifts is unsure by about that much, and those from the blank were mostly more negative than the measured ones.", "threshold_shift_of_all_cells_V": {"mean": -0.301, "standard_error": 0.076, "cells": 128, "mean_from_the_stack_with_no_layer": -0.088}, "r2SCAN": {"vacuum_step_hafnia_less_silica_eV": -2.083, "slab_gap_eV": 3.296, "highest_filled_state_shares": {"Si": 0.01, "O": 0.98, "Hf": 0.01, "Sm": 0.0, "Gd": 0.01}, "lowest_empty_state_shares": {"Si": 0.01, "O": 0.18, "Hf": 0.61, "Sm": 0.21, "Gd": 0.0}, "threshold_shift_V": 1.015, "largest_force_left_eV_per_angstrom": 0.101, "dopants": {"Gd": {"effective_coordination_number": 4.86, "oxygen_bond_angstrom": 2.256, "share_of_its_oxygens_on_Si": 0.6, "share_of_its_oxygens_on_Hf": 0.6}, "Sm": {"effective_coordination_number": 4.88, "oxygen_bond_angstrom": 2.348, "share_of_its_oxygens_on_Si": 0.0, "share_of_its_oxygens_on_Hf": 1.0}}, "Si_O_Si_bridges": 40, "oxygens_on_one_Si": 16, "O_O_bonds": 0}, "structure_from_the_learned_potentials": {"cell_angstrom": [10.5, 10.5, 28.0], "elements": "Si Si Si O O Si O Si O O O O O Si O Si O Si O O O Si O O Si O O O O O Si Si Si O Si Si O Si O O O O Si O Si O O O O O Si Si O O O Si Si O O O Si O O Si O O O O O O O O Hf O O O Hf O O O O O O O O O O O Hf Hf O O O O Hf O Hf Hf Hf Hf Hf O O O O Hf O Hf O Hf Hf O O O O Hf O O Hf O Hf Hf Hf O O Hf Hf O Hf Hf O O O O Hf O O O O O O O O O Sm O O O O Gd O Sm Gd O", "tags": "1000001001111010101000100000111111001100000110100011111111101111011010001222122122122221111112211121212112121222112111222112211122122121112212211111111111", "positions_angstrom": [[3.827, 8.115, 17.766], [4.351, 6.326, 8.917], [2.448, 8.462, 8.068], [2.838, 4.144, 6.228], [7.627, 9.33, 5.37], [5.653, 1.527, 7.817], [5.191, 0.698, 9.119], [7.677, 0.293, 6.065], [6.146, 0.677, 6.498], [7.867, 4.554, 12.138], [9.831, 8.201, 10.154], [3.915, 6.107, 10.416], [1.163, 5.636, 14.605], [7.079, 5.138, 6.17], [7.413, 1.068, 12.246], [1.261, 4.443, 6.478], [1.789, 3.434, 10.439], [0.442, 7.311, 6.419], [4.264, 9.286, 10.828], [1.574, 8.473, 6.685], [0.241, 3.421, 5.677], [9.214, 2.897, 5.993], [9.421, 6.619, 12.076], [8.537, 1.519, 5.334], [8.112, 7.9, 6.0], [5.745, 7.101, 8.759], [7.882, 7.853, 7.621], [10.353, 6.924, 7.87], [9.78, 4.339, 10.323], [9.812, 0.061, 12.262], [0.403, 7.328, 9.36], [8.461, 0.205, 11.355], [8.615, 7.693, 11.048], [1.038, 6.044, 10.108], [7.291, 6.694, 8.61], [4.309, 4.074, 6.906], [5.447, 7.362, 12.397], [7.123, 1.448, 13.814], [3.362, 9.729, 8.416], [4.557, 2.524, 7.219], [8.149, 4.062, 5.609], [8.451, 0.153, 7.482], [8.473, 1.536, 8.351], [7.909, 9.123, 11.368], [3.921, 10.45, 9.774], [7.405, 5.312, 7.762], [1.524, 8.457, 9.356], [3.285, 7.091, 7.982], [7.002, 2.208, 8.421], [9.685, 7.836, 5.566], [4.273, 8.434, 12.228], [7.156, 4.327, 13.588], [7.825, 6.636, 10.118], [2.29, 8.137, 18.31], [5.661, 3.944, 13.177], [0.423, 0.642, 13.269], [2.435, 2.317, 11.445], [8.768, 0.956, 9.913], [2.862, 7.62, 12.593], [4.376, 4.826, 8.341], [9.39, 4.904, 11.815], [5.583, 1.528, 14.178], [10.391, 4.217, 12.858], [0.8, 4.476, 9.704], [0.984, 4.418, 8.098], [3.052, 1.128, 10.514], [3.356, 3.09, 12.547], [9.368, 2.627, 7.591], [7.93, 0.471, 14.834], [7.318, 6.586, 5.436], [1.026, 5.926, 5.84], [5.529, 4.662, 5.981], [0.425, 3.719, 14.726], [3.836, 6.479, 20.844], [6.324, 1.232, 22.603], [3.837, 9.978, 20.845], [9.193, 4.226, 17.542], [6.366, 6.479, 20.646], [1.119, 6.475, 20.667], [9.358, 4.699, 15.614], [6.323, 4.73, 22.6], [3.524, 1.225, 22.664], [2.444, 0.746, 18.007], [8.764, 8.226, 22.666], [1.078, 4.725, 22.623], [6.324, 8.235, 22.596], [9.093, 2.972, 20.851], [1.256, 9.864, 13.868], [0.863, 10.072, 18.559], [4.18, 2.945, 14.468], [5.012, 8.224, 18.954], [10.464, 4.593, 19.074], [5.023, 2.769, 16.693], [6.366, 9.986, 20.642], [2.375, 6.476, 22.246], [2.384, 7.741, 15.372], [8.451, 6.657, 15.775], [0.815, 6.519, 18.563], [10.211, 1.223, 21.146], [2.758, 5.726, 15.811], [7.616, 9.977, 22.231], [9.609, 10.189, 17.293], [1.12, 9.977, 20.665], [0.063, 1.279, 19.107], [4.344, 6.676, 17.167], [2.375, 2.974, 22.246], [4.376, 9.577, 13.401], [10.208, 4.723, 21.149], [6.407, 0.186, 17.326], [7.616, 6.476, 22.233], [2.375, 9.976, 22.247], [9.093, 9.974, 20.849], [0.012, 2.789, 16.803], [4.958, 1.531, 19.021], [6.368, 2.975, 20.643], [6.147, 3.04, 18.328], [4.051, 9.307, 16.7], [3.396, 0.997, 15.377], [7.616, 2.973, 22.232], [3.524, 8.226, 22.663], [4.955, 4.728, 21.127], [9.076, 1.237, 16.21], [5.982, 6.353, 18.412], [1.12, 2.97, 20.664], [3.839, 2.977, 20.847], [3.084, 9.599, 14.787], [4.473, 0.803, 17.153], [1.327, 1.632, 12.402], [4.954, 8.23, 21.125], [4.956, 1.228, 21.126], [10.416, 1.565, 14.541], [1.079, 8.227, 22.623], [8.762, 4.723, 22.664], [2.052, 5.199, 17.674], [10.209, 8.226, 21.148], [5.045, 4.646, 19.014], [8.019, 2.458, 17.547], [7.284, 7.57, 17.367], [1.08, 1.228, 22.623], [8.766, 1.222, 22.665], [7.294, 4.893, 17.878], [9.094, 6.475, 20.854], [3.522, 4.727, 22.661], [9.492, 7.816, 14.755], [7.608, 9.496, 18.424], [9.743, 6.323, 17.392], [7.248, 5.635, 14.538], [10.325, 8.323, 19.084], [2.299, 3.499, 15.441], [0.812, 7.518, 13.6], [4.158, 5.041, 14.695], [1.599, 2.859, 18.391], [4.304, 5.576, 12.386], [7.81, 2.93, 14.213]]}, "structure_after_r2SCAN": {"cell_angstrom": [10.5, 10.5, 28.0], "elements": "Si Si Si O O Si O Si O O O O O Si O Si O Si O O O Si O O Si O O O O O Si Si Si O Si Si O Si O O O O Si O Si O O O O O Si Si O O O Si Si O O O Si O O Si O O O O O O O O Hf O O O Hf O O O O O O O O O O O Hf Hf O O O O Hf O Hf Hf Hf Hf Hf O O O O Hf O Hf O Hf Hf O O O O Hf O O Hf O Hf Hf Hf O O Hf Hf O Hf Hf O O O O Hf O O O O O O O O O Sm O O O O Gd O Sm Gd O", "tags": "1000001001111010101000100000111111001100000110100011111111101111011010001222122122122221111112211121212112121222112111222112211122122121112212211111111111", "positions_angstrom": [[3.582, 8.356, 17.571], [4.351, 6.326, 8.917], [2.448, 8.462, 8.068], [2.838, 4.144, 6.228], [7.627, 9.33, 5.37], [5.653, 1.527, 7.817], [5.2, 0.706, 9.115], [7.677, 0.293, 6.065], [6.146, 0.677, 6.498], [7.756, 4.531, 12.045], [9.829, 8.213, 10.223], [3.829, 6.158, 10.389], [1.137, 5.764, 14.332], [7.079, 5.138, 6.17], [7.216, 1.1, 12.14], [1.261, 4.443, 6.478], [1.736, 3.48, 10.392], [0.442, 7.311, 6.419], [4.28, 9.378, 10.822], [1.574, 8.473, 6.685], [0.241, 3.421, 5.677], [9.214, 2.897, 5.993], [9.31, 6.602, 12.072], [8.537, 1.519, 5.334], [8.112, 7.9, 6.0], [5.745, 7.101, 8.759], [7.882, 7.853, 7.621], [10.353, 6.924, 7.87], [9.695, 4.368, 10.233], [9.602, 0.075, 12.315], [0.372, 7.355, 9.364], [8.32, 0.219, 11.323], [8.552, 7.708, 11.045], [0.977, 6.067, 10.136], [7.291, 6.694, 8.61], [4.309, 4.074, 6.906], [5.444, 7.45, 12.349], [6.939, 1.484, 13.706], [3.362, 9.729, 8.416], [4.557, 2.524, 7.219], [8.149, 4.062, 5.609], [8.451, 0.153, 7.482], [8.473, 1.536, 8.351], [7.805, 9.126, 11.305], [3.908, 10.501, 9.747], [7.405, 5.312, 7.762], [1.503, 8.471, 9.346], [3.285, 7.091, 7.982], [7.002, 2.208, 8.421], [9.685, 7.836, 5.566], [4.324, 8.584, 12.232], [7.019, 4.361, 13.485], [7.83, 6.625, 10.103], [2.052, 8.433, 18.125], [5.516, 3.978, 13.086], [0.271, 0.754, 13.179], [2.326, 2.338, 11.376], [8.737, 0.956, 9.91], [2.866, 7.871, 12.625], [4.376, 4.826, 8.341], [9.279, 4.903, 11.73], [5.426, 1.636, 14.146], [10.281, 4.189, 12.748], [0.739, 4.51, 9.678], [0.984, 4.418, 8.098], [3.046, 1.192, 10.469], [3.134, 3.092, 12.572], [9.368, 2.627, 7.591], [7.782, 0.524, 14.702], [7.318, 6.586, 5.436], [1.026, 5.926, 5.84], [5.529, 4.662, 5.981], [0.314, 3.918, 14.636], [3.59, 6.808, 20.593], [6.077, 1.562, 22.352], [3.59, 10.308, 20.595], [8.966, 4.506, 17.32], [6.12, 6.809, 20.395], [0.873, 6.804, 20.416], [9.236, 4.974, 15.394], [6.076, 5.06, 22.35], [3.278, 1.554, 22.413], [2.256, 0.968, 17.771], [8.517, 8.556, 22.416], [0.832, 5.055, 22.372], [6.077, 8.565, 22.345], [8.847, 3.301, 20.601], [1.149, 10.017, 13.782], [0.65, 10.388, 18.313], [4.038, 3.057, 14.408], [4.771, 8.484, 18.742], [10.188, 4.944, 18.846], [4.818, 2.995, 16.5], [6.119, 10.315, 20.391], [2.129, 6.806, 21.996], [2.193, 7.92, 15.288], [8.224, 6.879, 15.519], [0.534, 6.854, 18.321], [9.964, 1.553, 20.896], [2.618, 5.921, 15.675], [7.37, 10.306, 21.98], [9.461, 10.514, 17.037], [0.874, 10.306, 20.415], [-0.144, 1.579, 18.877], [4.116, 6.92, 16.981], [2.129, 3.304, 21.995], [4.466, 9.698, 13.42], [9.962, 5.053, 20.898], [6.212, 0.496, 17.156], [7.37, 6.806, 21.982], [2.129, 10.306, 21.996], [8.846, 10.304, 20.599], [-0.234, 3.07, 16.594], [4.695, 1.842, 18.8], [6.122, 3.304, 20.393], [5.939, 3.319, 18.12], [3.887, 9.538, 16.517], [3.2, 1.157, 15.187], [7.37, 3.303, 21.982], [3.277, 8.556, 22.412], [4.708, 5.058, 20.876], [8.85, 1.533, 15.974], [5.77, 6.626, 18.183], [0.874, 3.3, 20.414], [3.592, 3.307, 20.597], [2.982, 9.718, 14.62], [4.284, 1.028, 16.96], [1.12, 1.605, 12.141], [4.707, 8.559, 20.874], [4.71, 1.558, 20.876], [10.299, 1.75, 14.405], [0.833, 8.557, 22.373], [8.516, 5.053, 22.414], [1.809, 5.556, 17.506], [9.963, 8.556, 20.898], [4.822, 4.935, 18.781], [7.797, 2.752, 17.332], [7.026, 7.787, 17.072], [0.834, 1.557, 22.373], [8.52, 1.552, 22.414], [7.074, 5.153, 17.692], [8.847, 6.805, 20.604], [3.276, 5.057, 22.411], [9.32, 8.008, 14.534], [7.482, 9.726, 18.212], [9.482, 6.617, 17.144], [7.066, 5.706, 14.38], [10.057, 8.648, 18.842], [2.141, 3.695, 15.517], [0.669, 7.697, 13.409], [4.038, 5.156, 14.644], [1.501, 3.182, 18.103], [4.198, 5.709, 12.388], [7.666, 2.967, 14.155]]}, "notes_on_the_results": {"known_limit": "Where our DFT code holds a lanthanide's 4f shell in the core, it uses pslibrary's PAW files with an added f projector. That projector was set by agreement with VASP, so a repeat in VASP isn't wholly independent. "}, "run_times": ["melt and quench of 2 cells with the learned potential PET-MAD, 64 runs (154 atoms): 2,703 to 4,880 s each on 4 vCPUs (AMD EPYC).", "r²SCAN relaxation in VASP, 128 runs (154 atoms): 825 to 3,685 s each on 16 vCPUs (AMD EPYC, Intel Xeon).", "HSE06 single point in VASP, 4 runs (154 atoms): 1,452 to 1,565 s each on 16 vCPUs (AMD EPYC)."]}